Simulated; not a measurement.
{"formula": "Li3Ca2NbO6", "space_group": "C2/m", "property": "spin–orbit splittings at the band edges", "method": {"name": "r²SCAN with spin–orbit coupling", "program": "dft", "known_error": "In our tests on 11 semiconductors with no atom heavier than tellurium, r²SCAN's split-off energies were typically 5% under the measured ones (in Carrier and Wei, arXiv:cond-mat/0403409), while its gaps are usually too narrow, and its spin splittings have had only one test against measurement (Sakano et al., arXiv:1205.3005)."}, "notes": ["The bands, and so the gap, were made self-consistent with spin–orbit coupling, with no atom moved.", "The crystal has an inversion, which with time reversal keeps every level twofold, so no band's spins are split.", "Coordinates of k are in the reciprocal axes of the conventional cell.", "The remaining notes are on the crystal's structure and ground state.", "In a wide-gap oxide of Ti, V, Nb, Ta, Mo or W, the gap in r²SCAN is typically 0 to 15% below the measured edge of absorption, by our tests."], "values": {"r²SCAN_gap_without_the_coupling_eV": 4.34, "r²SCAN_gap_with_the_coupling_eV": 4.32, "valence_top_at": "near k = (0.27, 0.02, −0.06)", "conduction_bottom_at": "zone-boundary point k = (0.5, 0.5, −0.5)", "valence_spin_splitting_meV": 0, "valence_spin_splitting_coefficient_α_eV_Å": 0, "conduction_spin_splitting_meV": 0, "conduction_spin_splitting_coefficient_α_eV_Å": 0}, "structure": {"cell": {"a": 5.555, "b": 10.004, "c": 5.196, "beta": 108.54}, "sites": [["Li", "2a", 0, 0, 0], ["Li", "4g", 0, 0.3711, 0], ["Ca", "4h", 0, 0.1699, 0.5], ["Nb", "2d", 0, 0.5, 0.5], ["O", "4i", 0.2709, 0, 0.7323], ["O", "8j", 0.2134, 0.3574, 0.7347]], "relaxed_in": "r²SCAN", "starting_structure": "a calculated one from the Alexandria database"}, "ground_state": {"method": "r²SCAN", "program": "dft", "energy_above_hull_meV_per_atom": 48, "magnetic_order": "none"}, "notes_on_the_results": {"notes": ["Without the coupling, neither edge is a threefold level that lies clear of the other bands, so no split-off energy is given."]}, "run_times": {"this_property": ["r²SCAN+SOC single point with band energies (12 atoms, 80 k-points, with a search for the band edges over many further k-points): 9 s on 16 vCPUs (Intel Xeon)."]}}